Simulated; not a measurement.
{"series": "BHF2* → BHF* + F*, on the clean faces of conductors", "what_changes": "the face", "about": "These values are gathered from the members' own records, and the series may have further members that aren't given here. A pair of members is compared in the methods that have both. The methods disagree on it if two put it in opposite orders, each by more than any stated margin, and it's otherwise too close to tell if one is within that margin. Signs are counted likewise. A percentage is null where the mean size is within the margin. Agreement between methods doesn't show that they're right.", "quantities": [{"quantity": "the reaction's energy, in eV", "methods_and_checks": ["Plane-wave PAW DFT. rev-vdW-DF2 made the structures and vibrations, from starts that learned potentials proposed, and r²SCAN+rVV10, optB88-vdW and RPBE are single points on those structures. optB88-vdW is close kin to rev-vdW-DF2, so their agreement shows little, and RPBE has no dispersion, so it binds large fragments too weakly. A star marks what is adsorbed. Each fragment is alone in its cell on a clean face, where a film that grows is crowded and rough. Energies are electronic, with no zero-point energy unless they say so. Against 9 binding energies of H, O and small molecules on Ru, Rh and Ir, derived from measurements, the mean absolute error was 0.33 eV (29% of the mean size) in rev-vdW-DF2, 0.49 (43%) in r²SCAN+rVV10, 0.33 (29%) in optB88-vdW and 0.29 (25%) in RPBE. In rev-vdW-DF2, all of them were too strong. RPBE's error is mostly that of NH₃ and two alkanes, which it binds too weakly or not at all. In rev-vdW-DF2, 7 differences between them of over 0.2 eV (0.61 on average) were 25% off, and 100% had the right sign. So rev-vdW-DF2 missed our pass mark (0.2 eV and 25%, with differences under 50% off and 85% right in sign). Trends between faces are barely tested. No measured case had a halogen, a precursor or a large ligand, or was on Mo or a compound."], "members": [{"member": "Ir(211)", "rev-vdW-DF2": 0.09, "r²SCAN+rVV10": -0.07, "optB88-vdW": 0.17, "RPBE": 0.26}, {"member": "Mo(110)", "rev-vdW-DF2": -0.25, "r²SCAN+rVV10": -0.3, "optB88-vdW": -0.25, "RPBE": -0.28}, {"member": "Mo(111)", "rev-vdW-DF2": -0.31, "r²SCAN+rVV10": -0.3, "optB88-vdW": -0.22, "RPBE": -0.39}, {"member": "Mo(321)", "rev-vdW-DF2": -0.96, "r²SCAN+rVV10": -1.14, "optB88-vdW": -0.9, "RPBE": -1.0}, {"member": "Pt(111)", "rev-vdW-DF2": 1.25, "r²SCAN+rVV10": 1.08, "optB88-vdW": 1.27, "RPBE": 1.61}, {"member": "Rh(100)", "rev-vdW-DF2": 0.5, "r²SCAN+rVV10": 0.23, "optB88-vdW": 0.52, "RPBE": 0.98}, {"member": "W(110)", "rev-vdW-DF2": -0.29, "r²SCAN+rVV10": -0.31, "optB88-vdW": -0.27, "RPBE": -0.35}], "agreement": {"margin": 0.05, "all methods but RPBE": {"on_each_member's_sign": {"agree": 6, "disagree": 1}, "on_each_pair's_order": {"agree": 18, "disagree": 0, "too_close_to_tell": 3}}, "all methods": {"on_each_member's_sign": {"agree": 6, "disagree": 1}, "on_each_pair's_order": {"agree": 18, "disagree": 0, "too_close_to_tell": 3}}, "r²SCAN+rVV10 against rev-vdW-DF2": {"on_each_member's_sign": {"agree": 6, "disagree": 1}, "on_each_pair's_order": {"agree": 18, "disagree": 0, "too_close_to_tell": 3}, "mean_difference": -0.12, "mean_absolute_difference_as_percent_of_the_mean_size": 23.6, "mean_absolute_difference_in_changes_between_members_as_percent_of_their_mean_size": 14.8}, "optB88-vdW against rev-vdW-DF2": {"on_each_member's_sign": {"agree": 7, "disagree": 0}, "on_each_pair's_order": {"agree": 18, "disagree": 0, "too_close_to_tell": 3}, "mean_difference": 0.0414, "mean_absolute_difference_as_percent_of_the_mean_size": 7.9, "mean_absolute_difference_in_changes_between_members_as_percent_of_their_mean_size": 5.0}, "RPBE against rev-vdW-DF2": {"on_each_member's_sign": {"agree": 7, "disagree": 0}, "on_each_pair's_order": {"agree": 19, "disagree": 0, "too_close_to_tell": 2}, "mean_difference": 0.114, "mean_absolute_difference_as_percent_of_the_mean_size": 33.4, "mean_absolute_difference_in_changes_between_members_as_percent_of_their_mean_size": 31.6}}}, {"quantity": "the barrier, as the rise from the reactants to the highest of them, the top and the products, in eV", "methods_and_checks": ["Plane-wave PAW DFT. rev-vdW-DF2 made the structures and vibrations, from starts that learned potentials proposed, and r²SCAN+rVV10, optB88-vdW and RPBE are single points on those structures. optB88-vdW is close kin to rev-vdW-DF2, so their agreement shows little, and RPBE has no dispersion, so it binds large fragments too weakly. A star marks what is adsorbed. Each fragment is alone in its cell on a clean face, where a film that grows is crowded and rough. Energies are electronic, with no zero-point energy unless they say so. Against 15 barriers of small molecules on Ru, Rh, Ir and NiAl, derived from measurements (three are those of functionals that match molecular beams, one of them RPBE), the mean absolute error was 0.41 eV (46% of the mean size) in rev-vdW-DF2, 0.50 (55%) in r²SCAN+rVV10, 0.35 (39%) in optB88-vdW and 0.16 (18%) in RPBE. On average rev-vdW-DF2 put the 7 from the gas 0.56 eV (77%) too low, the 5 splittings on the surface 0.29 eV (31%) too low and the 3 recombinations 0.28 eV (22%) too high. In rev-vdW-DF2, 29 differences between them of over 0.2 eV (0.87 on average) were 58% off, and 86% had the right sign. So rev-vdW-DF2 missed our pass mark (0.2 eV and 25%, with differences under 50% off and 85% right in sign). RPBE met it. Trends between faces are barely tested. No measured case had a halogen, a precursor or a large ligand, or was on Mo or a silicide."], "members": [{"member": "Ir(211)", "note": "On the lowest proposed path DFT couldn't converge this step's saddle, so the barrier is only an estimate, which may be too high or too low.", "rev-vdW-DF2": 0.36, "r²SCAN+rVV10": 0.29, "optB88-vdW": 0.4, "RPBE": 0.48}, {"member": "Mo(110)", "rev-vdW-DF2": 0.31, "r²SCAN+rVV10": 0.33, "optB88-vdW": 0.3, "RPBE": 0.3}, {"member": "Mo(111)", "rev-vdW-DF2": 0.27, "r²SCAN+rVV10": 0.25, "optB88-vdW": 0.36, "RPBE": 0.39}, {"member": "Mo(321)", "rev-vdW-DF2": 0.14, "r²SCAN+rVV10": 0.09, "optB88-vdW": 0.14, "RPBE": 0.06}, {"member": "Pt(111)", "note": "On the lowest proposed path DFT couldn't converge this step's saddle, so the barrier is only an estimate, which may be too high or too low. Further bonds part past its top.", "rev-vdW-DF2": 1.25, "r²SCAN+rVV10": 1.08, "optB88-vdW": 1.27, "RPBE": 1.61}, {"member": "Rh(100)", "note": "On the lowest proposed path DFT couldn't converge this step's saddle, so the barrier is only an estimate, which may be too high or too low. Further bonds part past its top. ", "rev-vdW-DF2": 0.5, "r²SCAN+rVV10": 0.23, "optB88-vdW": 0.52, "RPBE": 0.98}, {"member": "Ru(0001)", "rev-vdW-DF2": 0.68, "r²SCAN+rVV10": 0.73, "optB88-vdW": 0.7, "RPBE": 0.72}, {"member": "W(110)", "rev-vdW-DF2": 0.29, "r²SCAN+rVV10": 0.36, "optB88-vdW": 0.28, "RPBE": 0.22}], "agreement": {"margin": 0.05, "all methods but RPBE": {"on_each_member's_sign": {"agree": 8, "disagree": 0}, "on_each_pair's_order": {"agree": 18, "disagree": 6, "too_close_to_tell": 4}}, "all methods": {"on_each_member's_sign": {"agree": 8, "disagree": 0}, "on_each_pair's_order": {"agree": 17, "disagree": 7, "too_close_to_tell": 4}}, "r²SCAN+rVV10 against rev-vdW-DF2": {"on_each_member's_sign": {"agree": 8, "disagree": 0}, "on_each_pair's_order": {"agree": 18, "disagree": 4, "too_close_to_tell": 6}, "mean_difference": -0.055, "mean_absolute_difference_as_percent_of_the_mean_size": 18.9, "mean_absolute_difference_in_changes_between_members_as_percent_of_their_mean_size": 36.0}, "optB88-vdW against rev-vdW-DF2": {"on_each_member's_sign": {"agree": 8, "disagree": 0}, "on_each_pair's_order": {"agree": 23, "disagree": 0, "too_close_to_tell": 5}, "mean_difference": 0.0212, "mean_absolute_difference_as_percent_of_the_mean_size": 5.5, "mean_absolute_difference_in_changes_between_members_as_percent_of_their_mean_size": 9.6}, "RPBE against rev-vdW-DF2": {"on_each_member's_sign": {"agree": 8, "disagree": 0}, "on_each_pair's_order": {"agree": 23, "disagree": 1, "too_close_to_tell": 4}, "mean_difference": 0.12, "mean_absolute_difference_as_percent_of_the_mean_size": 33.7, "mean_absolute_difference_in_changes_between_members_as_percent_of_their_mean_size": 62.3}}}]}